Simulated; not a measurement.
{"formula": "C12H18N4NiO3", "space_group": "P-1", "property": "band gap", "method": {"name": "HSE06, without phonons or spin–orbit coupling, but for the values that name the coupling", "program": "dft", "known_error": ""}, "notes": ["If this gap lies between the filled and the empty d levels of Ni, HSE06 may overstate it, since in pyrite it sets such levels over 1 eV farther apart than GW does (Zhang and Jiang, 2021, Front. Chem. 9, 747972).", "Coordinates of k are in the reciprocal axes of the conventional cell."], "caution": "The crystal's structure or ground state is in some doubt; see the notes after the results.", "structure": {"cell": {"a": 7.824, "b": 9.673, "c": 9.629, "alpha": 112.76, "beta": 102.94, "gamma": 104.8}, "sites": [["N", "2i", 0.1612, 0.0197, 0.362], ["N", "2i", 0.2045, 0.7273, 0.1354], ["N", "2i", 0.2911, 0.9422, 0.5691], ["N", "2i", 0.3223, 0.6994, 0.3809], ["H", "2i", 0.0611, 0.0183, 0.8334], ["H", "2i", 0.0502, 0.753, 0.6826], ["H", "2i", 0.0064, 0.7476, 0.9645], ["H", "2i", 0.0252, 0.5166, 0.7665], ["H", "2i", 0.0597, 0.2845, 0.5855], ["H", "2i", 0.1848, 0.3313, 0.3312], ["H", "2i", 0.168, 0.071, 0.1699], ["H", "2i", 0.1868, 0.3917, 0.8911], ["H", "2i", 0.2463, 0.8641, 0.014], ["H", "2i", 0.2512, 0.6443, 0.7951], ["H", "2i", 0.2301, 0.6189, 0.534], ["H", "2i", 0.2933, 0.3822, 0.6041], ["H", "2i", 0.3503, 0.8833, 0.7613], ["H", "2i", 0.3798, 0.2735, 0.1235], ["H", "2i", 0.377, 0.1599, 0.9598], ["H", "2i", 0.4054, 0.5421, 0.9464], ["H", "2i", 0.4747, 0.669, 0.5723], ["H", "2i", 0.4556, 0.0465, 0.2888], ["Ni", "2i", 0.2336, 0.8464, 0.351], ["C", "2i", 0.0895, 0.2416, 0.3496], ["C", "2i", 0.0824, 0.0705, 0.2454], ["C", "2i", 0.1494, 0.7464, 0.9898], ["C", "2i", 0.1637, 0.2736, 0.5262], ["C", "2i", 0.165, 0.6023, 0.856], ["C", "2i", 0.2017, 0.1268, 0.5084], ["C", "2i", 0.2606, 0.5229, 0.9441], ["C", "2i", 0.2647, 0.6107, 0.11], ["C", "2i", 0.2846, 0.0883, 0.6374], ["C", "2i", 0.3313, 0.5849, 0.2531], ["C", "2i", 0.3568, 0.7053, 0.5389], ["C", "2i", 0.3928, 0.8784, 0.6594], ["O", "2i", 0.3389, 0.1851, 0.7838], ["O", "2i", 0.3842, 0.1675, 0.0652], ["O", "2i", 0.383, 0.4718, 0.2473]], "relaxed_in": "r²SCAN+rVV10", "starting_structure": "a measured one from the Crystallography Open Database"}, "values": {"band_gap_eV": 3.23, "gap_type": "direct", "valence_top_at": "zone-boundary point k = (0.5, −0.5, 0.5)", "conduction_bottom_at": "zone-boundary point k = (0.5, −0.5, 0.5)", "least_direct_gap_eV": 3.23, "band_gap_with_spin_orbit_eV": 3.22}, "ground_state": {"method": "r²SCAN+rVV10", "program": "dft", "energy_above_hull_meV_per_atom": 150, "band_gap_eV": 1.79, "magnetic_order": "none"}, "notes_on_the_results": {"notes": ["The valence bands are as high at Γ, to within 0.01 eV.", "The gap with spin–orbit coupling is HSE06's, less the 0.01 eV that the coupling takes from the gap in r²SCAN on this structure.", "The remaining notes are on the crystal's structure and ground state.", "Its volume ends 9% smaller and its cell's a ends 7% shorter than in the measured structure from which it began. The calculation leaves out thermal and zero-point expansion."]}, "run_times": {"this_property": ["HSE06 single point with band energies (76 atoms, 18 k-points, bands at 8 k-points): 37 s on 32 vCPUs (Intel Xeon).", "r²SCAN single point, 2 runs (76 atoms): 10 s (3×3×3 k-mesh) and 16 s (80 k-points) on 16 vCPUs (AMD EPYC).", "r²SCAN single point with band energies, 2 runs (76 atoms, 3×3×3 k-mesh): 23 s (bands at 40 k-points) and 51 s (bands at 108 k-points) on 16 vCPUs (Intel Xeon).", "r²SCAN+SOC single point with band energies (76 atoms, 3×3×3 k-mesh, with a search for the band edges over many further k-points): 86 s on 16 vCPUs (AMD EPYC).", "Together these used 69 vCPU-minutes.", "Of these, the runs added for a study of the band edges with spin–orbit coupling (methods run: r²SCAN, r²SCAN+SOC) used 50 vCPU-minutes.", "A calculation may also rest on runs that weren't added for it."]}}